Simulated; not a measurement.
{"formula": "CsAgMnCl6", "space_group": "P312", "property": "relaxed structure and formation energy", "method": {"name": "r²SCAN+U+rVV10 (U = 1.7 eV on Mn)", "program": "dft", "known_error": "On oxides and halides with a U in our tests, it missed measured formation enthalpies by 0.03 eV per atom and volumes by 2% on average. Its competing phases and elements may have used any of our builds. Put on one zero, their energies agreed within 0.13 meV per atom in nine of ten, but about one magnetic run in fifty ended in another state."}, "notes": ["A learned potential took the relaxation's first steps, and DFT finished it. No distortion of lower symmetry was looked for, except any that an order of spins or orbitals brings, so the crystal may be unstable against one.", "The hull is built from a list of measured and predicted phases of these elements, in the same method. Most of those were relaxed by a learned potential and then loosely by DFT, which in a few left the potential's cell as it was.", "The energies of the metals with a U, and of O₂, F₂ and Cl₂, each have a shift that is fitted to measured formation enthalpies.", "The formation energy is relative to bcc Cs, fcc Ag, Mn's fitted energy and Cl₂'s fitted energy.", "Our list of phases has no other structure of this formula, so none was compared.", "r²SCAN+U+rVV10 can choose the wrong magnetic order, or give one to a crystal that really has none."], "caution": "Some of these results are doubtful; see the notes after them.", "structure": {"cell": {"a": 6.504, "c": 7.686}, "sites": [["Cs", "1a", 0, 0, 0], ["Ag", "1d", "1/3", "2/3", 0.5], ["Mn", "1f", "2/3", "1/3", 0.5], ["Cl", "6l", 0.3774, 0.0061, 0.6864]], "relaxed_in": "r²SCAN+U+rVV10 (U = 1.7 eV on Mn)", "before_relaxation": {"source": "a calculated one from the Alexandria database", "space_group": "P312", "cell": {"a": 6.812, "c": 7.417}, "sites": [["Cs", "1a", 0, 0, 0], ["Ag", "1d", "1/3", "2/3", 0.5], ["Mn", "1f", "2/3", "1/3", 0.5], ["Cl", "6l", 0.4015, 0.0505, 0.68]]}}, "values": {"formation_energy_eV_per_atom": -1.196, "energy_above_hull_meV_per_atom": 109, "band_gap_eV": 0.07, "gap_is_direct": false, "least_direct_gap_eV": 0.14, "density_g_per_cm3": 3.0, "volume_Å3_per_atom": 31.29, "magnetic_order": "ferrimagnetic", "kind_of_order_is_decided_in_this_method": false, "net_moment_μB_per_formula_unit": 3.0, "dimensions_of_bonding": 3, "is_polar": false, "nearest_neighbours_Å": {"Mn–Cl": 2.47, "Ag–Cl": 2.53, "Cs–Cl": 3.43}, "neighbours": {"Cs": "6 Cl at 3.43 Å [CsCl₆ octahedron, angles 76 to 105°]", "Ag": "6 Cl at 2.53 Å [AgCl₆ octahedron, angles 82 to 98°]", "Mn": "6 Cl at 2.47 Å [MnCl₆ octahedron, angles 84 to 98°]", "Cl": "1 Mn at 2.47 Å, 1 Ag at 2.53 Å (Mn–Cl–Ag 97°) and 1 Cs at 3.43 Å"}, "shortest_distances_of_other_pairs_Å": {"Ag–Mn": 3.76}, "lowest_mixture_of_other_formulas": [{"formula": "CsAgCl3", "space_group": "I4/mmm", "share_of_atoms": 0.556, "formation_energy_eV_per_atom": -1.346, "structure_is_from": "the Materials Project"}, {"formula": "MnCl3", "space_group": "P-1", "share_of_atoms": 0.444, "formation_energy_eV_per_atom": -1.253, "structure_is_by_analogy": true}], "energy_above_that_mixture_meV_per_atom": 109}, "notes_on_the_results": {"notes": ["Through its 6 Cl, Ag shares edges with 3 Mn. Through its 6 Cl, Mn shares edges with 3 Ag. That count leaves out Cs.", "The magnetic order is undecided, since the lowest states are too close to rank with confidence.", "Occupations of the d shells' natural orbitals, out of 1 for each spin, with U = 1.7 eV on Mn: Mn, majority 1.00 × 3, 0.93 × 2 and minority 0.12 × 2, 0.03 × 3.", "The electrons with a U may settle in several states, and this is the lowest that a search found in this cell.", "The band gap is indirect, from a point near k = (0, 0, 0.04) to a point near k = (0.67, −0.33, 0.06). Both edges of the gap belong to the majority spin. The least direct gap within one spin lies at a point near k = (0.33, 0.33, 0.12). Here k is in the reciprocal axes of the conventional cell.", "The crystal has moments on Ag, which has no U, and in our tests on such compounds so narrow a gap in r²SCAN+U+rVV10 was typically a seventh of HSE06's."]}, "run_times": {"relaxation_and_ground_state": ["The learned potential PET-OMat, first guess at the structure, which DFT may not use (9 atoms): 6 s on 4 vCPUs (AMD EPYC).", "r²SCAN+U+rVV10 single point, 13 runs (9 atoms, spin-polarised): from 12 s (3×3×3 k-mesh, light settings) to 34 s (4×4×4 k-mesh, light settings) on 4 vCPUs (Intel Xeon), summing to 5.7 min.", "r²SCAN+U+rVV10 single point, 11 runs (spin-polarised): from 13 s (18 atoms, 48 k-points, light settings) to 2.2 min (36 atoms, 128 k-points) on 16 vCPUs (Intel Xeon), summing to 6.2 min.", "r²SCAN+U+rVV10 relaxation, 3 runs (spin-polarised): from 17 s (9 atoms, 180 k-points, 2 steps) to 1.7 min (36 atoms, 15 k-points, 8 steps) on 16 vCPUs (Intel Xeon), summing to 2.5 min.", "r²SCAN+U+rVV10 search for the lowest filling of the orbitals (9 atoms, 12 k-points, spin-polarised, light settings): 24 s on 4 vCPUs (Intel Xeon).", "r²SCAN+U+rVV10 single point with band energies, 3 runs (9 atoms, 8×8×8 k-mesh, spin-polarised): from 27 s (bands at 28 k-points) to 48 s (bands at 115 k-points) on 16 vCPUs (Intel Xeon), summing to 1.9 min.", "Together these used 3.2 vCPU-hours."]}}